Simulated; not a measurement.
{"formula": "DyCdGa", "space_group": "P-62m", "property": "electron–phonon coupling and superconductivity", "method": {"name": "Harmonic phonons and their coupling to the electrons by linear response in r²SCAN, without spin–orbit coupling, and then the isotropic Eliashberg equations, with an assumed μ* of 0.13, the conventional value (arXiv:cond-mat/9604124), which we take at the phonons' root mean square energy", "program": "our DFT code", "known_error": "In our tests on 39 superconductors it gave 0.3 to 5.5 times the measured transition temperature, and typically 1.3 times, on 20 its λ was typically 1.5 times the value inferred from experiment, and a few metals that hardly superconduct, or don't, got transitions of up to 12 K, but no crystal in those tests has 4f moments."}, "notes": ["The mesh of phonons stands for a supercell 13 Å wide. The electrons' smearing of 0.4 eV, with which the phonons were calculated, can hide a weak charge-density wave. For the sums over the Fermi surface, the phonons and their coupling were interpolated onto a much denser mesh.", "The 4f moments of Dy, which would break the pairs and could remove any transition, are left out.", "A transition temperature of zero means that none was found down to 0.1 K.", "The remaining notes are on the crystal's structure and ground state.", "Dy is calculated as trivalent, with its 4f electrons held in the core, so their moment and levels are left out. Its PAW file is pslibrary's, regenerated with an added f projector that was set by agreement with VASP."], "caution": "Some of these results are doubtful; see the notes after them.", "values": {"electron_phonon_coupling_lambda": 0.1, "lambda_by_the_element_that_moves": {"Dy": 0.04, "Cd": 0.03, "Ga": 0.04}, "three_lowest_branches_share_of_lambda_percent": 14, "most_strongly_coupled_share_of_the_zone_that_gives_half_of_lambda_percent": 10, "superconducting_temperature_without_4f_moments_K": 0.0, "superconducting_temperature_at_other_mu_star_without_4f_moments_K": {"0.10": 0, "0.16": 0}, "superconducting_temperature_anisotropic_without_4f_moments_K": 0.0, "sommerfeld_coefficient_with_phonon_enhancement_mJ_per_K2_per_mol_of_formula_units": 0.93, "states_of_both_spins_at_fermi_level_per_eV_per_atom": 0.12, "plasma_energy_eV": 1.7, "root_mean_square_fermi_speed_1e6_m_per_s": 0.46, "coupling_weighted_logarithmic_mean_phonon_energy_meV": 13, "coupling_weighted_root_mean_square_phonon_energy_meV": 15, "lambda_times_mean_square_phonon_energy_meV2": 23, "phonon_energy_below_which_half_of_lambda_lies_meV": 14, "highest_phonon_energy_meV": 24}, "structure": {"cell": {"a": 7.196, "c": 4.373}, "sites": [["Dy", "3f", 0.4241, 0, 0], ["Cd", "3g", 0.7511, 0, 0.5], ["Ga", "1a", 0, 0, 0], ["Ga", "2d", "1/3", "2/3", 0.5]], "relaxed_in": "r²SCAN", "starting_structure": "a calculated one from the Materials Project"}, "ground_state": {"method": "r²SCAN", "program": "our DFT code", "energy_above_hull_meV_per_atom": 0, "magnetic_order_without_4f_moments": "none"}, "notes_on_the_results": {"notes": ["With an eighth of the points on the mesh for the Fermi surface, λ comes out 2% lower. The full mesh's density of states is within 3% of the converged one. The phonons' own mesh wasn't refined. At q = (0, 0, 0.5) and q = (0.5, 0, 0.5) in the reciprocal axes of the cell that is given, where a distortion would double the primitive cell, the phonons are merely interpolated, so an instability there could be missed."]}, "run_times": {"this_property": ["Our DFT code, r²SCAN single point, 2 runs (9 atoms): 7 s (96 k-points) and 14 s (539 k-points) on 4 vCPUs (AMD EPYC).", "Our DFT code, r²SCAN relaxation (9 atoms, 243 k-points, 2 steps): 14 s on 4 vCPUs (AMD EPYC).", "Our DFT code, r²SCAN DFPT electron–phonon coupling with its ground state, Boltzmann resistivity and Eliashberg equations (9 atoms, 324 k-points, 12-point q-mesh, 6,144-point fine k- and q-mesh): 11 min on 60 vCPUs (AMD EPYC).", "Together these used 11 vCPU-hours."]}}